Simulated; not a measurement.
{"formula": "RaCu2S2", "space_group": "I4/mmm", "property": "relaxed structure and formation energy", "method": {"name": "r²SCAN", "program": "dft", "known_error": "On compounds other than oxides and halides in our tests, it missed measured formation enthalpies by 0.06 eV per atom and volumes by 1.6% on average."}, "notes": ["A learned potential took the relaxation's first steps, and DFT finished it. No distortion of lower symmetry was looked for, except any that an order of spins or orbitals brings, so the crystal may be unstable against one.", "The values with spin–orbit coupling rest on a further run, with no atom moved. All the others leave it out.", "The hull is built from a list of measured and predicted phases of these elements, in the same method. Most of those were relaxed by a learned potential and then loosely by DFT, which in a few left the potential's cell as it was.", "In our tests the cohesive energies of 22 transition metals missed by 0.4 eV per atom on average, and a compound carries its elements' errors in proportion.", "The formation energy is relative to bcc Ra, fcc Cu and orthorhombic S₈.", "Nearly all the compounds of Ra from which the hull is built are copies of like elements' compounds, so a missing competing phase is likelier than usual.", "Radium has no stable isotope, so this crystal is radioactive.", "r²SCAN puts Cu's and Ag's filled d levels too high, so such a compound's gap is typically 0.6 to 1.1 eV too narrow, and can close."], "caution": "Some of these results are doubtful; see the notes after them.", "values": {"formation_energy_eV_per_atom": -1.052, "energy_above_hull_meV_per_atom": 36, "cohesive_energy_eV_per_atom": 4.08, "band_gap_eV": 0.97, "gap_is_direct": true, "least_direct_gap_eV": 0.97, "density_g_per_cm3": 6.94, "volume_Å3_per_atom": 19.96, "magnetic_order": "none", "formation_energy_with_spin_orbit_eV_per_atom": -1.051, "band_gap_with_spin_orbit_eV": 0.96, "least_direct_gap_with_spin_orbit_eV": 0.96, "dimensions_of_bonding": 3, "is_polar": false, "nearest_neighbours_Å": {"Cu–S": 2.4, "Ra–S": 3.35}, "neighbours": {"Ra": "8 S at 3.35 Å [RaS₈ cube]", "Cu": "4 S at 2.40 Å and 4 Cu at 2.79 Å [CuS₄ tetrahedron]", "S": "4 Cu at 2.40 Å and 4 Ra at 3.35 Å"}, "shortest_distances_of_other_pairs_Å": {"Ra–Cu": 3.76, "Ra–Ra": 3.95}, "lowest_mixture_of_other_formulas": [{"formula": "RaCu3S3", "space_group": "Pm-3n", "share_of_atoms": 0.7, "formation_energy_eV_per_atom": -0.905, "structure_is_by_analogy": true}, {"formula": "RaS", "space_group": "Fm-3m", "share_of_atoms": 0.2, "formation_energy_eV_per_atom": -2.269, "structure_is_by_analogy": true}, {"formula": "Cu", "share_of_atoms": 0.1}], "energy_above_that_mixture_meV_per_atom": 36}, "structure": {"cell": {"a": 3.95, "c": 12.789}, "sites": [["Ra", "2a", 0, 0, 0], ["Cu", "4d", 0, 0.5, 0.25], ["S", "4e", 0, 0, 0.3561]], "relaxed_in": "r²SCAN", "before_relaxation": {"source": "a guess, made by putting other elements into another crystal's structure, with its cell estimated from like compounds, by learned potentials and a fit to DFT's volumes", "space_group": "I4/mmm", "cell": {"a": 3.965, "c": 12.909}, "sites": [["Ra", "2a", 0, 0, 0], ["Cu", "4d", 0, 0.5, 0.25], ["S", "4e", 0, 0, 0.3549]]}}, "notes_on_the_results": {"notes": ["Through its 8 S, Ra shares faces with 4 Ra, edges with 4 Ra and 8 Cu, and corners with 16 Cu. Through its 4 S, Cu shares edges with 4 Ra and 4 Cu, and corners with 8 Ra and 4 Cu (Cu–S–Cu 111°).", "Another structure of this formula, one built by analogy with a form of BaCu₂S₂, in space group Pnma, lies 6 meV per atom below the crystal. That structure has a formation energy of −1.058 eV per atom and 20.6 Å³ per atom, and is listed with 20 atoms in its primitive cell. On its own mesh of k-points, that structure's gap is 1.0 eV in r²SCAN.", "The relaxed crystal is itself among the listed phases, one built by analogy with a form of BaCu₂S₂.", "No moments survive from a start with parallel spins.", "The band gap is direct, at Γ."]}, "run_times": {"relaxation_and_ground_state": ["The learned potential PET-MAD, first guess at the structure, which DFT may not use (5 atoms): 10 s on 4 vCPUs (AMD EPYC).", "r²SCAN single point, 4 runs (5 atoms): from 11 s (147 k-points) to 18 s (100 k-points, spin-polarised) on 4 vCPUs (Intel Xeon), summing to 60 s.", "r²SCAN relaxation (5 atoms, 200 k-points, 7 steps): 47 s on 4 vCPUs (Intel Xeon).", "r²SCAN single point with band energies, 4 runs (5 atoms, 243 k-points): from 10 s (bands at 3 k-points) to 22 s (bands at 127 k-points) on 4 vCPUs (Intel Xeon), summing to 59 s.", "r²SCAN+SOC single point with band energies (5 atoms, 147 k-points, bands at 8 k-points): 51 s on 4 vCPUs (Intel Xeon).", "Together these used 15 vCPU-minutes."]}}